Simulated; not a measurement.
{"formula": "Ag2Si2O5", "space_group": "Pbcn", "property": "refractive index and optical absorption", "method": {"name": "r²SCAN by independent particles, moved to HSE06's gap, without excitons, local fields, phonons or spin–orbit coupling", "program": "dft", "known_error": "In our tests on 54 crystals with direct gaps over 1.2 eV, it missed the refractive index measured below the gap by 3% on average, while Abbe numbers were about a quarter too high, and absorption near the edge was often only half the measured."}, "notes": ["The onsets share the error of HSE06's gap. In our tests on 80 compounds of Cu or Ag, HSE06 missed the measured gap by 0.35 eV on average, and was usually too narrow.", "The remaining notes are on the crystal's structure and ground state.", "r²SCAN puts Cu's and Ag's filled d levels too high, so such a compound's gap is typically 0.8 to 1.5 eV too narrow, and can close."], "structure": {"cell": {"a": 6.337, "b": 4.922, "c": 16.201}, "sites": [["Ag", "8d", 0.1163, 0.2285, 0.0384], ["Si", "8d", 0.1076, 0.2352, 0.8381], ["O", "4c", 0, 0.7037, 0.25], ["O", "8d", 0.0453, 0.3041, 0.586], ["O", "8d", 0.1751, 0.0855, 0.3434]], "relaxed_in": "r²SCAN", "starting_structure": "a calculated one from the Materials Cloud three-dimensional crystals database, as copied in the data set Massive Atomic Diversity"}, "values": {"refractive_index_at_long_wavelengths": 1.75, "electronic_permittivity": 3.06, "refractive_index_at_589_nm": 1.78, "refractive_index_at_589_nm_by_polarisation": {"along a": 1.77, "along b": 1.82, "along c": 1.75}, "birefringence_at_long_wavelengths": 0.052, "birefringence_at_589_nm": 0.063, "abbe_number": 30, "onset_of_direct_absorption_at_1_per_μm_eV": 3.42, "onset_above_band_gap_eV": 0.56, "onset_of_direct_absorption_at_10_per_μm_eV": 5.37, "direct_absorption_at_589_nm_per_μm": 0, "efficiency_of_an_ideal_solar_cell_0.5_μm_thick_by_direct_absorption_percent": 1.7}, "ground_state": {"method": "r²SCAN", "program": "dft", "energy_above_hull_meV_per_atom": 40, "magnetic_order": "none"}, "notes_on_the_results": {"notes": ["Every transition is moved up by 1.20 eV, which makes the least direct gap 3.17 eV, as in HSE06. The band gap in HSE06 is 2.87 eV, and without phonons nothing is absorbed between the two.", "The transition across r²SCAN's least direct gap, at Γ, is weak: its Kane energy 2|p|²/m is 0.16 eV, as a mean over polarisations (0.07 along a, 0.00 along b and 0.42 along c). That is summed over the 2 transitions within about 0.03 eV of the lowest. No transition at that point up to 3.0 eV higher has a mean Kane energy of 1 eV.", "Some polarisation reaches 1 per μm at 3.21 eV, and at 3.52 eV all of them do, a spread of 0.32 eV. By axis, it is first reached at 3.52 eV along a, 3.50 eV along b and 3.21 eV along c.", "Up to 10 eV, the mean ε₂, smoothed, has a peak of 2.0 at 7.9 eV.", "Sunlight (AM1.5G) offers 2.6 mA/cm² above the band gap of 2.87 eV, of which a film 500 nm thick on a mirror, with no reflection at its front, absorbs 0.7 by direct transitions. With only the radiative loss of a perfect absorber with that gap, a film's efficiency would be 1.7%."]}, "run_times": {"this_property": ["HSE06 single point with band energies (36 atoms, 30 k-points, bands at 7 k-points): 45 s on 32 vCPUs (AMD EPYC).", "r²SCAN single point with independent-particle optics, 2 runs (36 atoms, 40 k-points): 40 s (1 k-point for the optics, 51 empty bands) and 10 min (108 empty bands) on 4 vCPUs (AMD EPYC).", "Together these used 68 vCPU-minutes."]}}